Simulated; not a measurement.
{"formula": "Na2CaZrSi2O7F2", "space_group": "P2_1/c", "property": "spin–orbit splittings at the band edges", "method": {"name": "r²SCAN with spin–orbit coupling", "program": "dft", "known_error": "In our tests on 11 semiconductors with no atom heavier than tellurium, r²SCAN's split-off energies were typically 5% under the measured ones (in Carrier and Wei, arXiv:cond-mat/0403409), while its gaps are usually too narrow, and its spin splittings have had only one test against measurement (Sakano et al., arXiv:1205.3005)."}, "notes": ["The bands, and so the gap, were made self-consistent with spin–orbit coupling, with no atom moved.", "The crystal has an inversion, which with time reversal keeps every level twofold, so no band's spins are split.", "Coordinates of k are in the reciprocal axes of the conventional cell.", "The remaining notes are on the crystal's structure and ground state.", "The gap in r²SCAN is typically 20 to 30% too narrow, by our tests."], "values": {"r²SCAN_gap_without_the_coupling_eV": 5.54, "r²SCAN_gap_with_the_coupling_eV": 5.53, "valence_top_at": "near k = (0.5, 0.25, 0)", "conduction_bottom_at": "Γ", "valence_spin_splitting_meV": 0, "valence_spin_splitting_coefficient_α_eV_Å": 0, "conduction_spin_splitting_meV": 0, "conduction_spin_splitting_coefficient_α_eV_Å": 0}, "structure": {"cell": {"a": 7.276, "b": 10.495, "c": 10.018, "beta": 89.93}, "sites": [["Na", "4e", 0.1139, 0.0743, 0.1182], ["Na", "4e", 0.3721, 0.5648, 0.3781], ["Ca", "4e", 0.1278, 0.7017, 0.1076], ["Zr", "4e", 0.3735, 0.197, 0.3892], ["Si", "4e", 0.097, 0.1193, 0.6697], ["Si", "4e", 0.3457, 0.6203, 0.8345], ["O", "4e", 0.1253, 0.6507, 0.8382], ["O", "4e", 0.1343, 0.5194, 0.226], ["O", "4e", 0.1625, 0.143, 0.5156], ["O", "4e", 0.1666, 0.2363, 0.7648], ["O", "4e", 0.381, 0.0245, 0.2861], ["O", "4e", 0.4126, 0.6464, 0.9859], ["O", "4e", 0.4221, 0.7285, 0.7333], ["F", "4e", 0.1331, 0.611, 0.5168], ["F", "4e", 0.3742, 0.1267, 0.9879]], "relaxed_in": "r²SCAN", "starting_structure": "a measured one from the Crystallography Open Database"}, "ground_state": {"method": "r²SCAN", "program": "dft", "energy_above_hull_meV_per_atom": 0, "magnetic_order": "none"}, "notes_on_the_results": {"notes": ["Without the coupling, neither edge is a threefold level that lies clear of the other bands, so no split-off energy is given."]}, "run_times": {"this_property": ["r²SCAN+SOC single point with band energies (60 atoms, 16 k-points, with a search for the band edges over many further k-points): 71 s on 16 vCPUs (AMD EPYC)."]}}